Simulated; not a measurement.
{"formula": "NaV2O4", "space_group": "Cc", "property": "sound speeds, the Debye temperature, and rough estimates of the thermal conductivity", "method": {"name": "Christoffel's equation for sound, starting from the crystal as relaxed in PBE+U (U = 2.4 eV on V)", "program": "dft", "run_in": "PBE+U", "by_quantity": ["Debye temperature, longitudinal speed of sound, transverse speed of sound: PBE+U, from the elastic constants"], "in_general": "The elastic constants, from strained cells in the ground state's own method, give the speeds and the Debye temperature. Cahill's model gives the conductivity of a glass, and Slack's formula a rough one for the crystal, with no scattering calculated and the anharmonicity guessed from Poisson's ratio. In our test on 51 measured crystals, with r²SCAN's elastic constants, Slack's was typically off by a factor of 2.6, either way. The ground state's own program gives the stresses. Our own scripts fit the elastic constants to them, and apply the published formulas."}, "values": {"longitudinal_sound_speed_of_a_polycrystal_in_km/s": 5.33, "shear_sound_speed_of_a_polycrystal_in_km/s": 2.8, "Debye_mean_of_the_sound_speeds_in_km/s": 2.67, "highest_sound_speed_in_any_direction_in_km/s": 7.57, "lowest_sound_speed_in_any_direction_in_km/s": 1.17, "acoustic_impedance_of_a_polycrystal_in_MRayl": 19.3, "Debye_temperature_from_the_elastic_constants_in_K": 344, "least_lattice_thermal_conductivity_at_300_K_by_Cahill's_model_in_W/(m_K)": 1.0, "lattice_thermal_conductivity_at_300_K_by_Slack's_formula_in_W/(m_K)": 1.3}, "structure": {"cell": {"a": 11.913, "b": 5.91, "c": 5.131, "beta": 106.24}, "sites": [["Na", "4a", 0, 0.186, 0], ["V", "4a", 0.2464, 0.3691, 0.9905], ["V", "4a", 0.2505, 0.1289, 0.5135], ["O", "4a", 0.1548, 0.1008, 0.7759], ["O", "4a", 0.1615, 0.3771, 0.2721], ["O", "4a", 0.3365, 0.1225, 0.2286], ["O", "4a", 0.3415, 0.365, 0.7131]], "relaxed_in": "PBE+U (U = 2.4 eV on V)", "starting_structure": "a measured one from the Crystallography Open Database"}, "notes_on_the_results": {"notes": ["Sound, from the elastic constants by the DFT code's PBE+U: in a polycrystal 5.33 km/s lengthwise and 2.80 in shear, from a bulk modulus of 64.9 GPa, a shear modulus of 28.4 GPa and a density of 3.62 g/cm³. Its acoustic impedance is 19.3 MRayl.", "The three waves' speeds in km/s are 4.81, 2.42 and 1.66 along a; 7.57, 4.41 and 1.17 along b; 7.16, 4.41 and 1.83 along c. Over all directions they range from 1.17 to 7.57.", "Debye temperature: 344 K, from a mean speed of 2.67 km/s, which is over the single crystal's directions and weights the slowest waves most.", "Cahill's model gives 1.00 W/(m K) at 300 K for the conductivity that its lattice would have as a glass, which is roughly the least that it could have.", "Slack's formula gives 1.3 W/(m K) at 300 K, for 14 atoms in the primitive cell and a Grüneisen parameter of 1.83, which is only guessed from Poisson's ratio, 0.31. No scattering of phonons was calculated."]}, "run_times": {"this_calculation": ["PBE+U relaxation in a fixed cell for the elastic constants, 13 runs (14 atoms, 336 k-points, spin-polarised): from 29 s (1 step) to 12 min (7 steps) on 16 vCPUs, summing to 50 min.", "PBE+U single point for the elastic constants (14 atoms, 336 k-points, spin-polarised): 20 s on 16 vCPUs (AMD EPYC).", "Together these used 13 vCPU-hours."]}}